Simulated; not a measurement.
{"material": "amorphous Sr₀.₇Y₀.₃O₁.₁₅ on GaN", "family": "amorphous insulators on GaN and silicon carbide", "design": {"channel": "GaN", "host": "Sr", "guest": "Y", "share": 0.3, "nitrogen": 0}, "what": "one cell of amorphous Sr₀.₇Y₀.₃O₁.₁₅", "formula": "Sr33Y14O54", "method": "Quenched from the melt with the learned potential PET-MAD, which also gave the vibrations, and relaxed with its cell in r²SCAN (our DFT code). The gap with vibrations is from one snapshot, so its difference from the gap at rest is noisy. A gap is at Γ. It passes over one filled level for every 20 anions, and up to as many empty ones that are spread over fewer than ten atoms. Our DFT code is version 0.2.0, and VASP is version 6.6.1, in our patched build r10. PET-MAD gives forces in two ways, as the gradient of its energy and by a quicker direct prediction, which needn't agree with it. This cell was quenched with the gradient, and the glasses in the method's own check against measurements with the direct forces. The optical permittivity is from r²SCAN in VASP.", "check_against_measurements": {"summary": "Barriers for holes were compared with 18 photoemission values from three groups, mostly of simple oxides on GaN. A change of insulator within one group's values was 0.63 eV off, against 1.03 eV for predicting no change, but among the metal oxides alone it was hardly better than predicting no change. Barriers for electrons failed the same check (1.6 eV off, no better than no change), and oxynitrides, the interface's own dipole and the other properties are unchecked.", "properties": {"barrier for holes": {"bar": "missed, with an error in a change of 0.63 eV, where 0.5 was allowed and predicting no change gives 1.03", "least_change_taken_as_resolved": "0.65 eV"}}, "failed": {"barrier for electrons": "an error in a change of 1.63 eV, against a bar of 0.50 and 1.60 for predicting no change"}}, "known_limit": "Against 12 measured cases on GaN and SiC, ten of this method's conduction edges were within about 0.8 eV, as often high as low. MgO's was about 3 eV too low, and that of an oxide of Al and Ti 1.5 eV too high. So a change in the barrier for electrons between insulators was no better than predicting none.", "caveats": ["By our own rule, a cell is partly crystallised if its cations' strongest Bragg peak is over half a perfect crystal's. Glassy ones have 0.15 to 0.4 of it, and some lie between.", "The hybrid's gaps of these glasses can miss those of real films by about 2 eV either way. Silica's is 9.9 eV against a measured 8.9 (Afanas'ev and Stesmans, 2000), and MgO's barriers on GaN are 2.3 eV for holes and 0.1 for electrons, against a measured 1.2 and 2.8 (Supardan and colleagues, 2019)."], "quench_ps": 13.8, "partly_crystallised": false, "density_g_cm3": 4.448, "optical_permittivity_zz": 3.438, "gap_ev": {"r2scan": 2.419, "hse06": 3.372, "dielectric_dependent_pbe0": 4.423, "dielectric_dependent_pbe0_with_vibrations": 4.108}, "cations": {"Sr": {"anions_around": 5.212, "median_bond_angstrom": 2.508}, "Y": {"anions_around": 5.571, "median_bond_angstrom": 2.263}}, "largest_force_left_ev_angstrom": 0.033, "structure_from_learned_potential": {"lattice_angstrom": [[12.348, 0.0, 0.0], [0.0, 12.348, 0.0], [0.0, 0.0, 12.348]], "sites_fractional": [["Sr", 0.9455, 0.5292, 0.5686], ["Sr", 0.6908, 0.3947, 0.5312], ["O", 0.9893, 0.8996, 0.8033], ["Y", 0.5437, 0.3829, 0.2888], ["Sr", 0.6472, 0.912, 0.7839], ["O", 0.2929, 0.8932, 0.6064], ["O", 0.0466, 0.1459, 0.5197], ["Sr", 0.2034, 0.2753, 0.7558], ["O", 0.5194, 0.7265, 0.5902], ["O", 0.4666, 0.1113, 0.0985], ["Sr", 0.9069, 0.9863, 0.6508], ["O", 0.3197, 0.4119, 0.6403], ["O", 0.9476, 0.3901, 0.0742], ["Sr", 0.2799, 0.4847, 0.2268], ["Sr", 0.6369, 0.1889, 0.0728], ["Sr", 0.5383, 0.9422, 0.0324], ["Y", 0.7278, 0.4832, 0.7974], ["Y", 0.8903, 0.7316, 0.2706], ["O", 0.481, 0.7596, 0.3462], ["O", 0.2003, 0.1234, 0.1836], ["Sr", 0.7185, 0.1948, 0.7922], ["O", 0.0231, 0.004, 0.0289], ["O", 0.4481, 0.8405, 0.8861], ["O", 0.7255, 0.3338, 0.9285], ["O", 0.0491, 0.3902, 0.6937], ["Y", 0.7358, 0.6909, 0.0156], ["O", 0.518, 0.9783, 0.6562], ["O", 0.8017, 0.351, 0.7029], ["Sr", 0.7095, 0.7227, 0.5366], ["O", 0.6842, 0.7318, 0.8552], ["Sr", 0.0314, 0.2048, 0.1034], ["Sr", 0.6317, 0.9183, 0.2869], ["O", 0.687, 0.0453, 0.9268], ["Sr", 0.9408, 0.4508, 0.2931], ["Sr", 0.1168, 0.7602, 0.4291], ["O", 0.7512, 0.7815, 0.3555], ["O", 0.8356, 0.5479, 0.9188], ["Y", 0.771, 0.4358, 0.0719], ["O", 0.0544, 0.9098, 0.5434], ["Sr", 0.9939, 0.5822, 0.0275], ["Sr", 0.933, 0.0118, 0.4028], ["O", 0.2855, 0.138, 0.447], ["O", 0.7248, 0.0649, 0.2], ["O", 0.6314, 0.5555, 0.0751], ["Sr", 0.1314, 0.2182, 0.3523], ["Y", 0.4489, 0.878, 0.5243], ["O", 0.1587, 0.8005, 0.1005], ["O", 0.8049, 0.1274, 0.5319], ["O", 0.9648, 0.6272, 0.3877], ["Y", 0.1863, 0.0347, 0.551], ["Sr", 0.6094, 0.1078, 0.5383], ["Y", 0.0534, 0.8297, 0.9579], ["Sr", 0.1398, 0.8079, 0.7023], ["Sr", 0.5144, 0.6928, 0.7763], ["O", 0.108, 0.2238, 0.9193], ["O", 0.8974, 0.77, 0.0162], ["Sr", 0.3573, 0.9801, 0.7744], ["O", 0.7826, 0.5837, 0.6576], ["O", 0.5884, 0.2663, 0.4111], ["Sr", 0.7783, 0.2085, 0.3235], ["O", 0.6997, 0.337, 0.1986], ["O", 0.1961, 0.0874, 0.7231], ["O", 0.2372, 0.8967, 0.323], ["O", 0.9284, 0.152, 0.7685], ["O", 0.6736, 0.8194, 0.1179], ["O", 0.0834, 0.6694, 0.8662], ["O", 0.5482, 0.5061, 0.8091], ["Sr", 0.8667, 0.7271, 0.7832], ["Sr", 0.9453, 0.3323, 0.8635], ["Sr", 0.2038, 0.4851, 0.4769], ["Y", 0.3122, 0.7949, 0.999], ["O", 0.357, 0.3352, 0.8835], ["O", 0.3485, 0.6407, 0.0959], ["O", 0.5119, 0.9979, 0.4129], ["Y", 0.926, 0.251, 0.5956], ["O", 0.1251, 0.4071, 0.3162], ["O", 0.2664, 0.6354, 0.3622], ["O", 0.2087, 0.8984, 0.8834], ["O", 0.4259, 0.3738, 0.1484], ["O", 0.7771, 0.8523, 0.6578], ["Sr", 0.168, 0.5344, 0.7514], ["Sr", 0.371, 0.0501, 0.2754], ["Sr", 0.4619, 0.4983, 0.0081], ["Sr", 0.6263, 0.6565, 0.2504], ["O", 0.384, 0.4217, 0.3841], ["O", 0.9932, 0.8744, 0.2782], ["O", 0.1234, 0.6314, 0.5997], ["O", 0.6082, 0.5195, 0.3887], ["O", 0.8763, 0.3686, 0.465], ["O", 0.558, 0.2677, 0.6611], ["Sr", 0.8223, 0.9643, 0.0631], ["Sr", 0.4071, 0.2737, 0.5018], ["O", 0.8419, 0.5921, 0.1663], ["Sr", 0.3271, 0.2266, 0.0518], ["Y", 0.0695, 0.0626, 0.8546], ["Sr", 0.4432, 0.5987, 0.4605], ["Y", 0.3329, 0.762, 0.2516], ["Y", 0.1262, 0.9516, 0.1892], ["Y", 0.4541, 0.3754, 0.7496], ["O", 0.9633, 0.1515, 0.2771], ["O", 0.381, 0.8841, 0.129]]}, "structure_after_r2scan": {"lattice_angstrom": [[12.627, 0.349, 0.033], [0.349, 12.143, -0.103], [0.033, -0.103, 12.186]], "sites_fractional": [["Sr", 0.9423, 0.5247, 0.5684], ["Sr", 0.6908, 0.3985, 0.5354], ["O", 0.9943, 0.8922, 0.8031], ["Y", 0.5504, 0.388, 0.2899], ["Sr", 0.642, 0.907, 0.7881], ["O", 0.3014, 0.8867, 0.6009], ["O", 0.0438, 0.1397, 0.5104], ["Sr", 0.2028, 0.253, 0.7349], ["O", 0.5274, 0.7273, 0.5902], ["O", 0.4858, 0.1038, 0.1306], ["Sr", 0.9077, 0.9794, 0.6524], ["O", 0.3185, 0.4037, 0.6516], ["O", 0.9465, 0.3891, 0.0831], ["Sr", 0.2857, 0.4843, 0.2255], ["Sr", 0.6382, 0.1966, 0.0772], ["Sr", 0.5388, 0.9403, 0.0325], ["Y", 0.7203, 0.4928, 0.8024], ["Y", 0.8639, 0.7444, 0.2729], ["O", 0.4534, 0.7736, 0.3589], ["O", 0.2098, 0.1333, 0.1751], ["Sr", 0.7229, 0.1977, 0.795], ["O", 0.0237, 0.0074, 0.0244], ["O", 0.4475, 0.8431, 0.8892], ["O", 0.7207, 0.3406, 0.9338], ["O", 0.0451, 0.3808, 0.6844], ["Y", 0.7423, 0.6951, 0.0187], ["O", 0.519, 0.9824, 0.6611], ["O", 0.7992, 0.3531, 0.7049], ["Sr", 0.7128, 0.724, 0.5384], ["O", 0.6804, 0.7124, 0.8536], ["Sr", 0.0445, 0.2109, 0.0934], ["Sr", 0.6276, 0.9606, 0.2792], ["O", 0.6855, 0.0464, 0.929], ["Sr", 0.9412, 0.4622, 0.2932], ["Sr", 0.0946, 0.7463, 0.4218], ["O", 0.7261, 0.8049, 0.3601], ["O", 0.8409, 0.5411, 0.9175], ["Y", 0.7737, 0.4397, 0.0759], ["O", 0.0527, 0.8991, 0.5416], ["Sr", 0.9919, 0.5784, 0.0289], ["Sr", 0.9343, 0.0095, 0.4043], ["O", 0.2771, 0.1467, 0.4552], ["O", 0.7436, 0.0793, 0.201], ["O", 0.6379, 0.5704, 0.0838], ["Sr", 0.1297, 0.2209, 0.3516], ["Y", 0.4556, 0.8833, 0.5225], ["O", 0.1678, 0.8131, 0.1093], ["O", 0.8106, 0.1274, 0.5286], ["O", 0.9336, 0.6378, 0.396], ["Y", 0.1845, 0.0172, 0.5304], ["Sr", 0.6227, 0.1036, 0.5448], ["Y", 0.0613, 0.8256, 0.9608], ["Sr", 0.1479, 0.8071, 0.6981], ["Sr", 0.5102, 0.6899, 0.7748], ["O", 0.104, 0.2262, 0.9047], ["O", 0.898, 0.7722, 0.0008], ["Sr", 0.3526, 0.9855, 0.7729], ["O", 0.7793, 0.5803, 0.6577], ["O", 0.6049, 0.2678, 0.408], ["Sr", 0.7917, 0.2194, 0.3254], ["O", 0.7053, 0.3433, 0.2007], ["O", 0.1791, 0.0642, 0.7105], ["O", 0.2139, 0.9175, 0.3367], ["O", 0.9242, 0.15, 0.7675], ["O", 0.682, 0.8305, 0.1223], ["O", 0.0887, 0.6574, 0.8747], ["O", 0.5348, 0.497, 0.816], ["Sr", 0.8725, 0.7245, 0.7881], ["Sr", 0.9427, 0.3375, 0.8566], ["Sr", 0.2135, 0.4771, 0.4782], ["Y", 0.3165, 0.801, 0.0053], ["O", 0.3697, 0.2446, 0.854], ["O", 0.3529, 0.6448, 0.1047], ["O", 0.5052, 0.0206, 0.4201], ["Y", 0.9266, 0.2477, 0.5956], ["O", 0.1258, 0.416, 0.3149], ["O", 0.2595, 0.6354, 0.3607], ["O", 0.2098, 0.8878, 0.8819], ["O", 0.4404, 0.3739, 0.1379], ["O", 0.7781, 0.854, 0.6656], ["Sr", 0.1619, 0.5217, 0.7489], ["Sr", 0.3619, 0.046, 0.2784], ["Sr", 0.4809, 0.5139, 0.0159], ["Sr", 0.6031, 0.6847, 0.2555], ["O", 0.3903, 0.4183, 0.3843], ["O", 0.9815, 0.8643, 0.2723], ["O", 0.1172, 0.6229, 0.5963], ["O", 0.6004, 0.5311, 0.3844], ["O", 0.8784, 0.3653, 0.459], ["O", 0.5678, 0.2709, 0.6534], ["Sr", 0.8291, 0.9704, 0.0579], ["Sr", 0.4209, 0.2563, 0.4912], ["O", 0.8441, 0.6011, 0.1625], ["Sr", 0.3466, 0.2154, 0.0526], ["Y", 0.0654, 0.0587, 0.8488], ["Sr", 0.4368, 0.6061, 0.4643], ["Y", 0.3107, 0.7729, 0.2581], ["Y", 0.1053, 0.9703, 0.1958], ["Y", 0.4529, 0.354, 0.755], ["O", 0.993, 0.1173, 0.2615], ["O", 0.3876, 0.8845, 0.1387]]}, "run_times": ["r²SCAN and HSE06 on the channel's crystal in our DFT code (4 atoms): 11 s on 16 vCPUs (Intel Xeon).", "melt and quench of the insulator on the channel with PET-MAD, 10 runs (278 atoms): 696 to 3,234 s each on 16 vCPUs (AMD EPYC, Intel Xeon).", "r²SCAN relaxation of the stack in our DFT code, 10 runs (368 atoms): 458 to 1,152 s each on 16 vCPUs (Intel Xeon).", "melt, quench and vibrations of the glass with PET-MAD, on its energy's gradient, 6 runs (101 atoms): 2,826 to 2,893 s each on 4 vCPUs (AMD EPYC).", "r²SCAN relaxation of the glass in our DFT code, 6 runs (101 atoms): 146 to 767 s each on 16 vCPUs (AMD EPYC, Intel Xeon).", "levels of the glass in our DFT code, once with HSE06 and twice with dielectric-dependent PBE0, 6 runs (101 atoms): 266 to 1,046 s each on 16 vCPUs (AMD EPYC, Intel Xeon)."]}